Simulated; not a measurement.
{"formula": "RbLiCdS2", "space_group": "C2/m", "property": "refractive index and optical absorption", "method": {"name": "r²SCAN+rVV10 by independent particles, moved to HSE06's gap, without excitons, local fields, phonons or spin–orbit coupling", "program": "dft", "known_error": "In our tests on 54 crystals with direct gaps over 1.2 eV, it missed the refractive index measured below the gap by 3% on average, while Abbe numbers were about a quarter too high, and absorption near the edge was often only half the measured."}, "notes": ["The onsets share the error of HSE06's gap. In our tests on 150 semiconductors to which it gave 1 to 4 eV, HSE06 missed the measured gap by 0.3 eV on average, and was up to about 1 eV too narrow in ionic ones.", "The remaining notes are on the crystal's structure and ground state.", "The gap in r²SCAN+rVV10 is typically 20 to 30% too narrow, by our tests."], "structure": {"cell": {"a": 13.159, "b": 4.214, "c": 9.307, "beta": 98.71}, "sites": [["Rb", "4i", 0.1584, 0, 0.1616], ["Li", "4i", 0.1812, 0, 0.5573], ["Cd", "4i", 0.4464, 0, 0.3206], ["S", "4i", 0.1265, 0, 0.8058], ["S", "4i", 0.3668, 0, 0.567]], "relaxed_in": "r²SCAN+rVV10", "starting_structure": "a calculated one from the Alexandria database"}, "values": {"refractive_index_at_long_wavelengths": 2.02, "electronic_permittivity": 4.07, "refractive_index_at_589_nm": 2.11, "refractive_index_at_589_nm_by_polarisation": {"at 31° from c": 2.04, "at 40° from a": 2.13, "along b": 2.15}, "birefringence_at_long_wavelengths": 0.075, "birefringence_at_589_nm": 0.102, "abbe_number": 14, "onset_of_direct_absorption_at_1_per_μm_eV": 3.03, "onset_above_band_gap_eV": 0.08, "onset_of_direct_absorption_at_10_per_μm_eV": 4.09, "direct_absorption_at_589_nm_per_μm": 0, "efficiency_of_an_ideal_solar_cell_0.5_μm_thick_by_direct_absorption_percent": 4.3}, "ground_state": {"method": "r²SCAN+rVV10", "program": "dft", "energy_above_hull_meV_per_atom": 27, "magnetic_order": "none"}, "notes_on_the_results": {"notes": ["Every transition is moved up by 0.61 eV, which makes the least direct gap 2.96 eV, as in HSE06. That is also its band gap.", "The transition across r²SCAN+rVV10's least direct gap, at Γ, is allowed: its Kane energy 2|p|²/m is 1.49 eV, as a mean over polarisations. Another strong transition lies only 0.08 eV higher, and isn't counted.", "Some polarisation reaches 1 per μm at 2.98 eV, and at 3.24 eV all of them do, a spread of 0.27 eV. The first polarisation lies along a and the last perpendicular to the ab plane, 87° apart.", "Up to 10 eV, the mean ε₂, smoothed by 0.1 eV, has peaks of 5.0 at 5.8 eV and 5.9 at 7.4 eV.", "Sunlight (AM1.5G) offers 2.1 mA/cm² above the band gap of 2.96 eV, of which a film 500 nm thick on a mirror, with no reflection at its front, absorbs 1.7. With only the radiative loss of a perfect absorber with that gap, a film's efficiency would be 4.3%.", "The remaining notes are on the crystal's structure and ground state.", "The crystal lies 27 meV per atom above another structure of this formula, one from OQMD in space group I-4m2."]}, "run_times": {"this_property": ["HSE06 single point (10 atoms, 48 k-points): 17 s on 16 vCPUs (Intel Xeon).", "r²SCAN+rVV10 single point with independent-particle optics (10 atoms, 81 k-points, 91 bands, k·p interpolation between the k-points): 2.0 min on 4 vCPUs (Intel Xeon).", "r²SCAN+rVV10 single point with independent-particle optics (10 atoms, 81 k-points, 1 k-point for the optics, 19 empty bands): 74 s on 4 vCPUs (Intel Xeon).", "Together these used 18 vCPU-minutes."]}}